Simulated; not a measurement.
{"formula": "Ba2SeS", "space_group": "R-3m", "property": "point defect", "of": {"defect": "S vacancy"}, "method": {"name": "DD-RSH-CAM supercell at one k-point, with the atoms held where r²SCAN+rVV10 left them after a search in PBEsol, and corrected for its size", "program": "VASP 6.6.1, with our DFT code for the band gap and the permittivities, and pydefect 0.10.1 for the correction", "known_error": "Seven anion vacancies' levels were 0.2 eV from measured ones on average."}, "notes": ["Charges from +2 to 0 were calculated, in a supercell of 48 atoms whose images lie 12.2 Å apart. There, at one mean-value k-point, away from Γ, VASP relaxed five defect structures with PBEsol, and then, with r²SCAN+rVV10, the best at each charge that the defect held. A relaxation stops, often at its first step in the second functional, once it is predicted to gain under 4 meV more in the first or 8 meV in the second, and that gain is counted. One that runs out of steps may have up to 50 meV left. The size correction (after Kumagai and Oba) uses a static permittivity of 12.3 to 12.4 by axis.", "The remaining notes are on the crystal's structure and ground state.", "The gap in r²SCAN+rVV10 is typically 20 to 30% too narrow, by our tests."], "caution": "Some of these results are doubtful; see the notes after them.", "structure": {"cell": {"a": 4.595, "c": 22.526}, "sites": [["Ba", "6c", 0, 0, 0.2473], ["Se", "3a", 0, 0, 0], ["S", "3b", 0, 0, 0.5]], "relaxed_in": "r²SCAN+rVV10", "starting_structure": "a calculated one from the Alexandria database"}, "values": {"host_band_gap_eV": 3.59, "stable_charges": [2, 1, 0], "further_charges_may_be_stable": true, "transition_levels": [{"charges": "+2/+1", "above_valence_band_eV": 2.12, "below_conduction_band_eV": 1.47}, {"charges": "+1/0", "above_valence_band_eV": 3.28, "below_conduction_band_eV": 0.31}]}, "ground_state": {"method": "r²SCAN+rVV10", "program": "our DFT code", "energy_above_hull_meV_per_atom": 4, "magnetic_order": "none"}, "notes_on_the_results": {"notes": ["VASP then ran DD-RSH-CAM on three of the defect's structures and on the perfect cell, with the atoms held. Those are the states that were stable in r²SCAN or might become so, and the hybrid hasn't tested any other charge. The valence-band top is the perfect cell's highest level, moved by r²SCAN's step from its k-point to the true top, and the gap of 3.6 eV is DD-RSH-CAM's by our DFT code. DD-RSH-CAM's share of exact exchange falls from 100% at short range to 22% at long range, which is the inverse of the crystal's electronic permittivity, and is half way between at 0.4 Å.", "As the Fermi level rises through the gap, the defect's charge goes from +2 to +1, then 0. (+2/+1) lies 2.12 eV above the valence-band top and 1.47 eV below the conduction-band bottom. (+1/0) lies 3.28 eV above the valence-band top and 0.31 eV below the conduction-band bottom. No negative state was found to be stable in the gap.", "Counting from the valence-band top, the study from r²SCAN+rVV10's energies, in HSE06's gap of 2.9 eV, has (+2/+1) at 1.53 eV; (+1/0) at 2.81 eV. That puts (+2/+1) 1.37 eV and (+1/0) 0.09 eV below HSE06's conduction-band bottom.", "At a charge of +2, its 6 nearest Ba (at first 3.21 Å away) move about 0.2 Å outwards. At a charge of +1, with one unpaired electron and 76% of the atoms' spin on six Ba, its 6 nearest Ba (at first 3.21 Å away) move about 0.1 Å outwards. At a charge of 0, its 6 nearest Ba (at first 3.21 Å away) move by under 0.05 Å on average.", "No run was made at a negative charge, since the search stops where PBEsol shows no level of the defect's own for more electrons, so such a state isn't ruled out."]}, "run_times": {"this_property": ["Our DFT code, r²SCAN DFPT permittivity and Born charges with their ground state (4 atoms, 108 k-points, further k-points of its own for the field's response): 26 s on 4 vCPUs (AMD EPYC).", "Our DFT code, RPA@r²SCAN dielectric matrix at one q-point with its ground state (4 atoms, 4 k-points, 1,232 empty bands, 150 eV screening cutoff): 16 s on 16 vCPUs (Intel Xeon).", "Our DFT code, DD-RSH-CAM single point (4 atoms, 64 k-points): 12 s on 16 vCPUs (AMD EPYC).", "Our DFT code, r²SCAN single point, 2 runs (4 atoms): 4 s (64 k-points) and 5 s (256 k-points) on 4 vCPUs (AMD EPYC).", "Our DFT code, r²SCAN single point with band energies, 2 runs (4 atoms, 64 k-points): 5 s (bands at 9 k-points) and 6 s (bands at 48 k-points) on 4 vCPUs (AMD EPYC).", "Our DFT code, HSE06 single point (4 atoms, 64 k-points): 10 s on 16 vCPUs (Intel Xeon).", "Our DFT code, r²SCAN single point with band energies (4 atoms, 196 k-points, bands at 4 k-points): 10 s on 4 vCPUs (Intel Xeon).", "Our DFT code, r²SCAN DFPT Γ-point phonons, permittivity and Born charges with their ground state (4 atoms, 108 k-points, further k-points of its own for the field's response): 57 s on 4 vCPUs (Intel Xeon).", "pydefect, finite-size charge corrections, 7 runs: 2 to 3 s each on 4 vCPUs, summing to 15 s.", "Its runs, timed or not, include those on the perfect crystal, and the semilocal search for the defect's structures."]}}